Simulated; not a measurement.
{"formula": "CaBiRh2O6", "space_group": "R3", "property": "plasma frequency and Fermi velocity", "method": {"name": "r²SCAN", "program": "The DFT code and BoltzTraP2 26.3.1", "known_error": "In our tests on 28 metals, its plasma frequencies missed the measured ones by 13% in the median and were mostly too high, most of all in the magnets Fe and FeSn, at 1.7 and 2.6 times the measured."}, "notes": ["BoltzTraP2 interpolated the bands from 825 irreducible k-points. The sums over the Fermi surface are at 300 K, without spin–orbit coupling. The plasma frequency is Drude's, unscreened. All electrons are taken to have one mean free path λ, which isn't calculated. Correlations that make electrons heavier are left out.", "These are the figures of the magnetic order that is given, and can change much with that order.", "The remaining notes are on the crystal's structure and ground state.", "Without a U, r²SCAN can turn an insulating oxide or halide with moments into a metal.", "r²SCAN can give a metal moments that are too large, or that the real one lacks, and can choose the wrong order."], "caution": "The crystal's structure or ground state is in some doubt; see the notes after the results.", "structure": {"cell": {"a": 5.579, "c": 13.24}, "sites": [["Ca", "3a", 0, 0, 0], ["Bi", "3a", 0, 0, 0.4955], ["Rh", "3a", 0, 0, 0.2664], ["Rh", "3a", 0, 0, 0.7657], ["O", "9b", 0.0145, 0.4139, 0.5243], ["O", "9b", 0.0294, 0.6109, 0.0315]], "relaxed_in": "r²SCAN", "starting_structure": "a calculated one from the Alexandria database"}, "values": {"plasma_frequency_eV": 0.95, "rms_fermi_velocity_1e5_m_per_s": 0.9, "resistivity_times_mean_free_path_1e-16_ohm_m2": 56.1, "lowest_plasma_frequency_eV": 0.74, "highest_plasma_frequency_eV": 1.03, "resistivity_times_mean_free_path_along_best_axis_1e-16_ohm_m2": 46.6, "resistivity_times_mean_free_path_along_worst_axis_1e-16_ohm_m2": 95.1, "spin_polarisation_of_current_percent": -12}, "ground_state": {"method": "r²SCAN", "program": "dft", "energy_above_hull_meV_per_atom": 57, "magnetic_order": "ferromagnetic", "kind_of_order_is_decided_in_this_method": false}, "notes_on_the_results": {"notes": ["The plasma frequency is 1.03 eV in the ab plane and 0.74 along c, with a root mean square of 0.95.", "The resistivity times λ is 46.6 × 10⁻¹⁶ Ω m² in the ab plane and 95.1 along c, with a harmonic mean of 56.1.", "The mean plasma frequency is 0.63 eV for the majority spin and 0.71 eV for the minority spin, which add in squares. In these sums the two spins have 0.33 and 0.17 states per eV and atom, with root-mean-square velocities of 0.73 and 1.16 × 10⁵ m/s. With one relaxation time, the current's spin polarisation is 12%, in favour of the minority spin.", "The remaining notes are on the crystal's structure and ground state.", "The magnetic order is undecided, since the lowest states are too close to rank with confidence."]}, "run_times": {"this_property": ["r²SCAN single point with band energies, 5 runs (10 atoms, 9×9×9 k-mesh, spin-polarised): from 25 s (bands at 115 k-points) to 39 s (bands at 320 k-points) on 16 vCPUs (AMD EPYC), summing to 2.7 min.", "BoltzTraP2, band interpolation and Boltzmann transport, 3 runs (10 atoms, 6 bands): from 4 s (115 irreducible k-points) to 7 s (825 irreducible k-points) on 4 vCPUs (AMD EPYC), summing to 16 s.", "Together these used 44 vCPU-minutes."]}}